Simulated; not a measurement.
{"formula": "Rb6AuBr5", "space_group": "C2/m", "property": "electric field gradients and quadrupole couplings", "method": {"name": "r²SCAN+rVV10", "program": "dft", "known_error": "These runs use's own PAW data, which differ from the ground state's."}, "notes": ["The gradients are for atoms at rest. Vzz is the tensor's principal value of largest size. A coupling is the size of eQVzz/h, for the isotope's tabulated quadrupole moment Q (Stone, IAEA, INDC(NDS)-0833, 2021). A site's number counts its element's sites in the structure's order.", "Spin–orbit coupling is left out, which can move the gradients at and beside Au. In our tests it moved some heavy elements' by next to nothing, and Bi's in Bi₂Se₃ by over half.", "The remaining notes are on the crystal's structure and ground state.", "In our tests on compounds of Rh, Ir, Pd, Pt or Au with oxygen or a halogen, the gap in r²SCAN+rVV10 was typically 30 to 50% narrower than HSE06's, which may itself be too wide.", "With spin–orbit coupling a gap in r²SCAN+rVV10 is usually too narrow, so it needn't be nearer the real one than the gap without."], "values": {"sites": {"Rb1": {"Vzz_1e21_V_per_m2": 0.64, "asymmetry": 0.11, "isotope": "87Rb", "quadrupole_coupling_size_MHz": 2.06, "highest_NQR_line_MHz": 1.03}, "Rb2": {"Vzz_1e21_V_per_m2": 0.64, "asymmetry": 0.05, "isotope": "87Rb", "quadrupole_coupling_size_MHz": 2.06, "highest_NQR_line_MHz": 1.03}, "Au": {"Vzz_1e21_V_per_m2": -0.042, "asymmetry": 0.31, "Vzz_axis": "along c", "isotope": "197Au", "quadrupole_coupling_size_MHz": 0.558, "highest_NQR_line_MHz": 0.284}, "Br1": {"Vzz_1e21_V_per_m2": -0.132, "asymmetry": 0.3, "isotope": "79Br", "quadrupole_coupling_size_MHz": 0.988, "highest_NQR_line_MHz": 0.501}, "Br2": {"Vzz_1e21_V_per_m2": 0.01, "asymmetry": 0.56, "isotope": "79Br", "quadrupole_coupling_size_MHz": 0.074, "highest_NQR_line_MHz": 0.039}, "Br3": {"Vzz_1e21_V_per_m2": 0.066, "asymmetry": 0.39, "isotope": "79Br", "quadrupole_coupling_size_MHz": 0.493, "highest_NQR_line_MHz": 0.253}}}, "structure": {"cell": {"a": 8.389, "b": 14.529, "c": 8.388, "beta": 109.47}, "sites": [["Rb", "4i", 0.2512, 0, 0.7492], ["Rb", "8j", 0.249, 0.3326, 0.7493], ["Au", "2a", 0, 0, 0], ["Br", "2d", 0, 0.5, 0.5], ["Br", "4g", 0, 0.3333, 0], ["Br", "4h", 0, 0.1662, 0.5]], "relaxed_in": "r²SCAN+rVV10", "starting_structure": "a calculated one from the Alexandria database"}, "ground_state": {"method": "r²SCAN+rVV10", "program": "dft", "energy_above_hull_meV_per_atom": 23, "magnetic_order": "none"}, "notes_on_the_results": {"notes": ["By Löwdin's projections in the DFT code, Au's d orbitals hold 9.96 electrons, and dxy + dx²−y² − (dxz + dyz)/2 − dz² is 0.00, with z along the axis of Vzz. These counts move charge from anions to cations, so they compare only between sites with like neighbours, and to about 0.03 electron. A positive imbalance makes Vzz more positive, but uneven p orbitals, which aren't counted, often outweigh it.", "The gradient at Au is less sure than the known error says. Those of linear gold(I) were 11 to 38% too small, and those of square-planar gold(III) up to 1.9 mm/s off, most of all where the measured one is near zero."]}, "run_times": {"this_property": ["r²SCAN+rVV10 single point with electric field gradients (12 atoms, 100 k-points): 29 s on 4 vCPUs (Intel Xeon).", "r²SCAN+rVV10 single point (12 atoms, 100 k-points): 18 s on 16 vCPUs (Intel Xeon).", "Together these used 6.7 vCPU-minutes."]}}